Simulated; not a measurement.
{"formula": "Sr4CaAu2O8", "space_group": "I4/mmm", "property": "lattice thermal conductivity", "of": {"temperature_K": 300}, "method": {"name": "harmonic phonons by finite displacements in r²SCAN", "program": "Our DFT code for the forces and phonopy 4.13 for the interpolation, with our own scripts for the force constants and sums", "known_error": "In our tests of r²SCAN, 11 of 136 crystals with a measured structure had an imaginary mode, and in 7 crystals whose lowest mode was at 20i to 73i cm⁻¹, VASP's lay within 9 cm⁻¹ of it."}, "notes": ["Wavevectors q are in the reciprocal axes of the conventional cell.", "The values leave out spin–orbit coupling.", "The remaining notes are on the crystal's structure and ground state.", "In our tests on compounds of Rh, Ir, Pd, Pt or Au with oxygen or a halogen, the gap in r²SCAN was typically 30 to 50% narrower than HSE06's, which may itself be too wide."], "values": {"conductivity_W_per_m_K": null}, "structure": {"cell": {"a": 8.222, "c": 6.491}, "sites": [["Sr", "8h", 0.2765, 0.2765, 0], ["Ca", "2a", 0, 0, 0], ["Au", "4d", 0, 0.5, 0.25], ["O", "16n", 0, 0.2533, 0.2351]], "relaxed_in": "r²SCAN", "starting_structure": "a calculated one, made by putting other elements into a structure from the Materials Project or the Crystallography Open Database and relaxing it with the learned potential PET-OMat"}, "ground_state": {"method": "r²SCAN", "program": "our DFT code", "energy_above_hull_meV_per_atom": 42, "magnetic_order": "none"}, "notes_on_the_results": {"notes": ["No conductivity was calculated, since the Boltzmann equation needs every phonon to be real.", "There are imaginary modes at 2 of the 4 wavevectors that were calculated. The lowest calculated mode is 37i cm⁻¹ at q = (1/2, 1/2, 0). It has 89% of its kinetic energy on Ca, and moves the atoms mostly along c. Ca moves furthest. So the crystal would distort at 0 K, unless zero-point motion prevents it. Heat can make such a structure stable, which harmonic phonons can't show. The interpolation between the waves goes down to 56i cm⁻¹, which may be its own error."]}, "run_times": {"this_property": ["Our DFT code, r²SCAN single point, 36 runs: from 11 s (15 atoms, 128 k-points) to 38 s (30 atoms, 64 k-points) on 16 vCPUs (AMD EPYC), summing to 13 min.", "Our DFT code, r²SCAN DFPT permittivity and Born charges with their ground state (15 atoms, 96 k-points, further k-points of its own for the field's response): 26 s on 16 vCPUs (AMD EPYC).", "phonopy, phonon spectrum and thermal properties from given force constants (15 atoms): 4 s on 4 vCPUs (AMD EPYC).", "phonopy, phonon density of states from given force constants (15 atoms): 3 s on 4 vCPUs (AMD EPYC).", "Together these used 3.7 vCPU-hours."]}}